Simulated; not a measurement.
{"film": "amorphous Ga–Zn oxide (Ga:Zn = 1:2)", "defect": "an added water molecule", "series": "Water molecules in amorphous Ga–Zn oxide (Ga:Zn = 1:2), from site to site", "method": "Plane-wave PAW DFT in our DFT code, at the one k-point (¼, ¼, ¼) and at the film's own fixed lattice. r²SCAN found the structures, with the middle of a smooth cutoff at 330 eV in the searches and then at 540 eV. HSE06, DD-PBE0 and HISS are single points at those structures, at 510 eV. DD-PBE0 has 1/ε∞ = 0.302 of exact exchange, by the film's calculated ε∞, and HISS is a double range-separated hybrid. An even number of electrons was relaxed without spin, and then tested for a lower magnetic state in r²SCAN, but not in the hybrids. \"HSE06, relaxed\" is no single point, but has each structure converged again in HSE06. At each charge DFT relaxed starting structures about the site. Where a first round of those gave a form of the wanted sort, with an even number of electrons, a learned potential proposed more. The lowest form of that sort was taken, which needn't be the lowest in the cell. Where hops were searched, it then settled, step by step, into any lower minimum that it reaches with its charge kept, either over less than 0.2 eV or, if that minimum is no hop away, by a way no higher than its lowest hop. The film wasn't annealed about it. Only the neutral molecule was searched, whole or split into two hydroxyls. For those, each H in turn was also tried on every O within 6 Å of the chosen one, so they needn't be neighbours. The first starts lay within about 3.5 Å of the chosen O, and were followed wherever they relaxed to. No dispersion correction was added, which would lower a molecule's energy in the film. Its turning and rattling are treated as harmonic vibrations, which is crude in a wide void. A formation energy counts from the free molecule at rest. The edges are from a 2×2×2 mesh through Γ. Electrons that spread over more than a quarter of the atoms are the band's, and give no value. Atoms' charges and spins, lengths and harmonic wavenumbers are r²SCAN's, the last with all but the defect's own atoms held. A free energy adds the ideal gases, those atoms' modes and an O₂'s spin states, less the chosen O's three modes for each O of the film that those atoms include or replace, and no other change in the film's vibrations or edges. To see whether the glass itself had relaxed, each of r²SCAN's forms was undone and relaxed, which can miss a gain. A form one hop away wasn't, and may include one. It's the end of a hop that was recorded, and others may end lower. In, Ga and Zn count as bonded to O, F or N within 2.65, 2.35 and 2.5 Å, and to Cl within 0.35 more. Two anions are bonded within 2.1 Å, or 2.3 with Cl. A metal's count of O leaves out an added O₂. Its bond to O is broken or made if it passes that length by 0.15 Å on both sides. Coordinates are in Å from the middle of the defect's anions, or from the O that has most of a lone hole, as are a form's distances to the chosen site and to other forms. The film's change leaves out any atom that is added or taken out, with its bonds.", "film's_making": "The film is modelled by 7 cubic, periodic and stoichiometric cells of 156 atoms, with no surface and no hydrogen of their own. A learned potential cooled each from a melt, at 30 K/ps from 1,900 to 700 K, at no pressure. Most compositions were cooled more slowly, but those like this one then tend to crystallise. 1 more of this film's cells was dropped for beginning to crystallise. r²SCAN relaxed the cells to zero pressure, though a cube keeps a shear stress of about 1 GPa, and aged them: it put a vacancy (neutral, and +2) or a proton at each O, or a hydride beside each metal atom, relaxed, undid that and relaxed again, and kept any form that was over 0.04 eV lower with no O–O or metal–metal bond. A wider search can still find lower ones. A sputtered or ALD film isn't made so, and its structure may differ.", "known_errors": "At 30 sites of ten such defects in three compositions, r²SCAN's search was repeated with up to twice the starts and other random shakes. Of their 55 forms, 51 kept their energy within 0.05 eV. The other four differed by 0.3 to 0.5 eV (20 to 35% of r²SCAN's mean gap), two each way, so a search can miss a lower form. In cells four times as large, relaxed again in r²SCAN at the lower cutoff and with no new search, 55 formation energies moved by 0.13 eV, and 39 levels by 0.12 (root mean squares; both about 9% of that gap). Those of charged added O, of two holes and of two trapped electrons moved by up to 0.5. At the same structures, 16 r²SCAN levels differed in VASP by 0.04 eV, and 47 formation energies by 0.08 (root mean squares; 3 and 6% of that gap).", "lab_check": "No energy or level of this defect in an amorphous film was compared with a measurement, so those and their trends with composition are unchecked. In crystals, the enthalpies of making Zn(OH)₂, GaOOH and In(OH)₃ from their metals' oxides and water vapour were compared with measured ones, at 298 K and with r²SCAN's harmonic modes. HSE06's were 20% off (0.14 eV for each H₂O; a root mean square), within our bar of 0.2 eV, DD-PBE0's 19%, HISS's 18% and r²SCAN's 6%. HSE06's changes between metals were off by 97% of the measured changes (0.2 eV), which misses our bar of 50%, mostly as it binds GaOOH's water too weakly. The other hybrids' were about as far off, and r²SCAN's by 25%.", "cell": {"atoms": "Ga24 Zn48 O84", "side_Å": 12.45, "film's_density_g/cm³": 5.14}, "site": "cell 2, site 140, an O that was chosen beside its cell's widest void, though its defect then led to a lower form of the cell", "cell's_gap_eV": {"r²SCAN": 1.49, "HSE06": 2.69, "DD-PBE0": 3.91, "HISS": 3.63, "HSE06, relaxed": 2.71}, "charges": [{"charge": "0", "starting_structures": "166", "it_is": "two hydroxyls", "its_anions": [{"atom": "O", "its_metals_(and_how_many_O_each_has)": "Ga at 1.90 Å (4 O), Zn at 2.03 Å (4 O), Zn at 2.44 Å (5 O)", "Bader_charge_e": -1.31}, {"atom": "O", "its_metals_(and_how_many_O_each_has)": "Zn at 1.99 Å (5 O), Zn at 2.05 Å (5 O), Zn at 2.36 Å (5 O)", "Bader_charge_e": -1.26}], "hydrogen": [{"nearest_O_Å": 0.974, "next_O_Å": 2.27, "between_those_O_Å": 2.84, "nearest_O's_metals": "Zn at 1.99 Å (5 O), Zn at 2.05 Å (5 O), Zn at 2.36 Å (5 O)", "other_H_Å": 6.973, "Bader_charge_e": 0.59}, {"nearest_O_Å": 0.995, "next_O_Å": 1.6, "between_those_O_Å": 2.59, "nearest_O's_metals": "Ga at 1.90 Å (4 O), Zn at 2.03 Å (4 O), Zn at 2.44 Å (5 O)", "other_H_Å": 6.973, "Bader_charge_e": 0.62}], "from_the_chosen_site_Å": 4.93, "film's_change": {"furthest_move": "O by 1.44 Å", "move_over_0.5_Å": "2 O, 1 Ga and 4 Zn", "bonds_broken": "1 Ga–O and 4 Zn–O", "bonds_made": "5 Zn–O"}, "its_own_atoms'_wavenumbers_cm⁻¹": [3615, 3053, 1210, 986, 916, 760, 515, 410, 373, 363, 298, 236], "formation_energy_eV": {"r²SCAN": -0.9, "HSE06": -0.6, "DD-PBE0": -0.66, "HISS": -0.71, "HSE06, relaxed": -0.6}, "to_add_for_a_free_energy_eV": {"against": "0.01 bar of H₂O"}, "lowest_form_of_the_other_sort": {"it_is": "a whole molecule", "its_anions": [{"atom": "O", "its_metals_(and_how_many_O_each_has)": "Zn at 2.27 Å (6 O)", "Bader_charge_e": -1.26}], "hydrogen": [{"nearest_O_Å": 0.987, "next_O_Å": 1.87, "between_those_O_Å": 2.84, "nearest_O's_metals": "Zn at 2.27 Å (6 O)", "other_H_Å": 1.597, "Bader_charge_e": 0.63}, {"nearest_O_Å": 0.987, "next_O_Å": 1.78, "between_those_O_Å": 2.74, "nearest_O's_metals": "Zn at 2.27 Å (6 O)", "other_H_Å": 1.597, "Bader_charge_e": 0.62}], "from_the_chosen_site_Å": 1.79, "film's_change": {"furthest_move": "O by 0.89 Å", "move_over_0.5_Å": "1 O"}, "atoms_within_3.5_Å_xyz": "O 0.00 0.00 0.00; H 0.28 -0.69 0.65; H -0.58 0.64 0.47; Zn 1.82 1.36 0.02; Ga -0.76 -0.20 -2.32; O -1.31 1.48 -1.82; O 2.64 -0.46 -0.15; O -1.35 2.14 1.07; O 1.11 -1.65 2.02; O 1.54 1.43 2.03; O -1.85 -1.58 -1.82; O -2.36 -1.48 1.32; O 0.88 -0.71 -3.00; Zn -2.61 1.81 -0.50; Ga -2.12 -2.48 -0.25; Zn 2.31 -1.43 -1.82; O 1.91 1.75 -2.01; Zn 0.88 -0.07 3.18; Zn 0.11 2.80 -1.90; Ga 2.83 -1.48 1.39", "its_own_atoms'_wavenumbers_cm⁻¹": [3318, 3276, 1629, 892, 827, 728, 281, 240, 187], "formation_energy_eV": {"r²SCAN": -0.54, "HSE06": -0.18, "DD-PBE0": -0.19, "HISS": -0.2, "HSE06, relaxed": -0.18}, "to_add_for_a_free_energy_eV": {"against": "0.01 bar of H₂O", "100 °C": 0.85}}}], "two_hydroxyls_over_the_whole_molecule_eV": {"r²SCAN": -0.35, "HSE06": -0.42, "DD-PBE0": -0.48, "HISS": -0.51, "HSE06, relaxed": -0.42}, "notes": ["Adding this defect and undoing it lowered the cell by 0.32 eV in r²SCAN, so the search began again from the lower cell, in which the chosen O may have moved, and all values are counted from that.", "At charge 0, a lower form of at least one sort was kept from the search before that. Its film's change may include the difference between the two cells."], "note_on_the_runs": "A run of rough relaxations has up to four, with the time of all and the steps of the longest.", "run_times": ["rough r²SCAN relaxations of a search, in our DFT code, 93 runs (156 to 159 atoms): 60 to 3,029 s each on 4 vCPUs (AMD EPYC, Intel Xeon).", "relaxations with a learned potential, and not DFT, 2 runs (159 atoms): 6 to 7 s each on one shared H100.", "r²SCAN relaxation and single point, in our DFT code, 5 runs (156 to 159 atoms): 187 to 592 s each on 8 vCPUs (AMD EPYC, Intel Xeon).", "single points in HSE06, DD-PBE0, HISS, with the search for lower states, in our DFT code, 3 runs (156 to 159 atoms): 39 to 65 s each on one H100.", "HSE06 relaxation and single point, in our DFT code, 3 runs (156 to 159 atoms): 21 to 27 s each on one H100.", "r²SCAN force constants by finite differences, in our DFT code, 3 runs (156 to 159 atoms): 519 to 546 s each on 8 vCPUs (AMD EPYC, AMD EPYC 9755, Intel Xeon).", "the molecule H₂O in each method, with its modes, in our DFT code (3 atoms): 394 s on 8 vCPUs (Intel Xeon).", "single points in r²SCAN, HSE06, DD-PBE0, HISS, with the search for lower states, in our DFT code (156 atoms): 98 s on one H100.", "single points in HSE06, with the search for lower states, in our DFT code (156 atoms): 33 s on one H100."]}